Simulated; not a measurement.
{"material": "amorphous SiO₂/largely crystalline HfO₂ with an oxide layer of 75% Al and 25% Gd", "family": "dipole layers between amorphous silica and largely crystalline hafnia", "design": {"dopant": "Al", "codopant": "Gd", "share": 25}, "added_cations_1e14_per_cm2": {"Al": 5.44, "Gd": 1.81}, "method": "Learned potentials made this structure. NEP89 quenched the two films, and PET-MAD relaxed them, and then, with every mass set to 25 u, melted the middle of the stack at 5000 K, held it at 3200 K for 4.5 ps, cooled it to 1400 K in 9 ps and then to 100 K, and relaxed it. r²SCAN in VASP at 420 eV (PAW, Γ point, dipole correction) then relaxed it for up to 12 steps, towards 0.12 eV/Å. Atoms tagged 0 stayed where the potentials put them, and those tagged 2 moved as one body. A threshold shift is the vacuum step of a blank, which is the same stack with a layer of HfO₂, less this stack's. The learned potential is poor for open 4f shells, so it melted Y in place of Gd, and only the DFT relaxation tells the two apart. There Gd is trivalent, with its 4f electrons held in the core, so their levels are left out of the gap. Our DFT code has no PAW file of Eu, Gd or Yb with 4f in the core, so VASP calculated these cells. The undoped ones are our DFT code's.", "check_against_measurements": "This method missed its check: for six elements, differences between mean shifts were 0.32 V off, where 0.25 was allowed and predicting no change gives 0.44. That supports a large change's direction, and not its size. The other quantities are unchecked. Measured with Al alone, in other stacks: +40 mV for each 10¹⁴/cm² (Suarez-Segovia et al., IEEE Electron Device Letters), and +0.12 V for 0.56 nm of its oxide (Zheng et al., IEEE Transactions on Electron Devices, 2022). Measured with Gd alone, in other stacks: about −0.35 V from a cap of unknown dose, though +0.11 V without the gate's silicon overlayer (Caraveo-Frescas et al., Applied Physics Letters, 2012).", "limits": "There is no silicon channel, gate metal or fixed charge, and the layer was put at the interface by hand. The potentials have no explicit long-range electrostatics. PET-MAD's energies favour large dipoles more than r²SCAN's do, so it probably exaggerates differences between layers. The slab's free faces can set its gap. The melt's height is fixed by an assumed volume for each oxide, which the added thickness mostly repeats.", "note": "This is one small glass. Its step scatters from glass to glass by 0.6 to 1.2 V, depending on the layer, so only the mean of many is a prediction. A state's shares are of its weight inside VASP's PAW spheres, and another division would give other shares.", "zero_of_the_shifts": "The blank only adds HfO₂ to HfO₂, which should shift nothing, yet its vacuum step lies 0.26 ± 0.05 V from that of the stack with no layer, for an unknown cause. So the zero of these shifts is unsure by about that much, and those from the blank were mostly more negative than the measured ones. This layer's mean shift is negative from the blank and positive from the stack with no layer, so the calculation doesn't show which way it moves a threshold.", "threshold_shift_of_all_cells_V": {"mean": -0.094, "standard_error": 0.076, "cells": 127, "mean_from_the_stack_with_no_layer": 0.171}, "r2SCAN": {"vacuum_step_hafnia_less_silica_eV": -1.176, "slab_gap_eV": 4.182, "highest_filled_state_shares": {"O": 0.89, "Si": 0.0, "Hf": 0.11, "Al": 0.0, "Gd": 0.0}, "lowest_empty_state_shares": {"O": 0.14, "Si": 0.0, "Hf": 0.86, "Al": 0.0, "Gd": 0.0}, "threshold_shift_V": 0.169, "largest_force_left_eV_per_angstrom": 0.094, "dopants": {"Al": {"effective_coordination_number": 4.34, "oxygen_bond_angstrom": 1.81, "share_of_its_oxygens_on_Si": 0.35, "share_of_its_oxygens_on_Hf": 0.65}, "Gd": {"effective_coordination_number": 5.61, "oxygen_bond_angstrom": 2.297, "share_of_its_oxygens_on_Si": 0.18, "share_of_its_oxygens_on_Hf": 0.82}}, "Si_O_Si_bridges": 42, "oxygens_on_one_Si": 12, "O_O_bonds": 0}, "structure_from_the_learned_potentials": {"cell_angstrom": [10.5, 10.5, 28.0], "elements": "O Si O Si O O O O O O Si O Si O O O O Si O Si O O O Si O O Si O O O O Si Si Si O O Si O Si O O O O O O O Si Si Si O Si O Si Si O Si O O O O Si O Si Si O O O O O O Si O O Hf O O Hf Hf Hf Hf O Hf O O Hf O Hf Hf Hf Hf O Hf O O O Hf O O Hf Hf O O O O O O O O O O O Hf Hf O O O O O Hf O Hf Hf O Hf Hf O O O Hf O O O O O O O Hf O O O O O O O Al O O O Gd Al O O Al Gd O O Al O O O Al O Al O", "tags": "01110011101001001010010001100110000011100011000111010000011110111111101121121222211212222111122112211222212212121121222121121112222112111112121111111111111111111111", "positions_angstrom": [[3.092, 1.121, 7.493], [0.823, 9.413, 10.462], [5.386, 5.693, 9.695], [6.714, 9.09, 11.074], [2.183, 6.984, 5.701], [3.866, 6.94, 7.742], [1.803, 2.121, 9.638], [10.356, 8.223, 9.851], [3.897, 1.57, 11.103], [9.058, 6.115, 8.41], [4.953, 1.004, 12.194], [5.565, 9.463, 7.334], [1.804, 0.98, 8.458], [0.11, 5.623, 10.267], [3.583, 2.873, 5.678], [0.832, 9.074, 6.34], [8.056, 1.136, 10.012], [8.568, 6.41, 6.9], [1.823, 10.045, 9.327], [7.041, 9.083, 7.896], [3.903, 4.361, 7.975], [10.354, 0.159, 10.837], [1.005, 6.893, 8.013], [4.42, 4.039, 6.461], [9.868, 6.897, 6.011], [5.742, 2.247, 12.786], [8.095, 1.409, 14.097], [9.535, 0.22, 5.332], [8.294, 2.97, 7.961], [1.715, 1.494, 12.393], [5.758, 10.354, 11.404], [8.001, 0.454, 5.864], [0.483, 0.132, 6.066], [3.167, 1.306, 5.887], [6.786, 10.088, 5.127], [8.024, 4.979, 6.277], [2.704, 5.455, 11.553], [7.989, 5.609, 10.616], [9.373, 4.817, 10.918], [7.524, 7.674, 7.142], [7.779, 2.079, 5.686], [0.487, 0.898, 7.513], [6.22, 7.805, 11.9], [9.651, 4.686, 12.507], [7.997, 10.326, 7.394], [5.934, 3.531, 6.668], [3.774, 6.914, 6.097], [8.06, 2.676, 9.534], [2.433, 2.263, 11.15], [4.228, 0.275, 13.527], [7.532, 3.424, 6.61], [4.585, 6.277, 16.731], [3.947, 5.738, 8.849], [5.308, 9.598, 5.737], [4.627, 8.132, 5.386], [0.841, 7.464, 6.489], [4.285, 0.281, 5.32], [6.685, 3.42, 10.002], [8.194, 9.482, 11.599], [6.884, 8.843, 9.475], [8.84, 0.425, 11.264], [4.343, 5.45, 5.633], [10.377, 6.76, 9.15], [6.505, 4.931, 10.591], [9.318, 3.33, 10.32], [1.421, 6.109, 12.388], [2.522, 3.846, 11.554], [2.814, 5.909, 9.989], [8.695, 1.322, 12.591], [1.712, 0.873, 5.255], [0.302, 5.404, 13.383], [5.385, 4.815, 14.555], [3.698, 3.192, 20.867], [5.438, 10.037, 15.435], [5.042, 8.155, 14.856], [8.898, 8.438, 22.821], [0.417, 10.146, 18.942], [10.195, 3.187, 22.45], [2.284, 8.439, 21.349], [4.947, 3.187, 22.451], [6.418, 10.187, 21.059], [2.205, 0.332, 13.916], [8.999, 8.5, 15.886], [8.947, 6.686, 20.864], [5.804, 10.079, 18.711], [8.898, 1.44, 22.821], [10.195, 6.686, 22.449], [10.196, 10.186, 22.45], [7.532, 1.437, 21.346], [0.68, 6.837, 18.837], [10.252, 1.428, 19.393], [5.738, 3.34, 18.733], [3.172, 9.881, 15.801], [8.947, 10.186, 20.864], [3.649, 8.44, 22.825], [5.522, 6.66, 13.322], [0.561, 10.406, 16.975], [3.648, 4.944, 22.825], [2.282, 4.94, 21.35], [5.612, 6.773, 18.836], [4.62, 5.036, 19.012], [0.839, 4.938, 22.872], [3.648, 1.44, 22.824], [8.898, 4.939, 22.822], [1.17, 6.689, 21.06], [7.134, 6.73, 17.337], [8.948, 3.188, 20.863], [6.092, 8.436, 22.869], [1.783, 4.95, 19.287], [6.42, 3.187, 21.061], [0.888, 4.463, 14.491], [4.946, 10.186, 22.45], [2.829, 1.24, 17.165], [9.273, 3.104, 17.501], [6.091, 1.437, 22.872], [1.862, 6.752, 17.216], [1.169, 3.188, 21.062], [1.17, 10.189, 21.061], [7.533, 4.937, 21.346], [6.521, 1.47, 19.184], [2.282, 1.439, 21.35], [8.379, 4.864, 17.613], [9.721, 8.322, 18.418], [7.532, 8.438, 21.346], [3.254, 7.831, 16.123], [4.071, 2.817, 17.658], [9.308, 5.573, 16.045], [3.698, 10.189, 20.866], [4.946, 6.687, 22.45], [6.418, 6.687, 21.059], [3.698, 6.69, 20.865], [6.856, 9.595, 17.015], [2.388, 7.498, 14.471], [0.84, 8.438, 22.873], [6.252, 4.887, 12.21], [3.905, 6.087, 12.382], [0.186, 3.298, 19.013], [4.808, 0.484, 17.17], [7.148, 4.873, 19.304], [0.84, 1.437, 22.874], [1.69, 8.504, 19.327], [6.091, 4.936, 22.872], [7.108, 8.456, 19.227], [7.18, 6.528, 14.665], [1.147, 7.957, 13.319], [7.76, 2.978, 14.372], [2.243, 0.82, 18.974], [1.423, 3.038, 17.404], [3.006, 4.738, 17.521], [6.308, 3.671, 13.557], [9.859, 5.233, 18.898], [6.516, 4.144, 16.974], [8.852, 6.928, 15.056], [0.01, 2.908, 15.662], [4.584, 8.401, 18.39], [1.532, 8.859, 11.826], [8.081, 8.343, 17.567], [1.933, 1.682, 15.275], [6.902, 0.368, 14.428], [9.358, 0.98, 15.084], [10.083, 9.903, 15.593], [10.174, 6.909, 13.818], [6.108, 5.633, 15.97], [0.658, 9.512, 14.224]]}, "structure_after_r2SCAN": {"cell_angstrom": [10.5, 10.5, 28.0], "elements": "O Si O Si O O O O O O Si O Si O O O O Si O Si O O O Si O O Si O O O O Si Si Si O O Si O Si O O O O O O O Si Si Si O Si O Si Si O Si O O O O Si O Si Si O O O O O O Si O O Hf O O Hf Hf Hf Hf O Hf O O Hf O Hf Hf Hf Hf O Hf O O O Hf O O Hf Hf O O O O O O O O O O O Hf Hf O O O O O Hf O Hf Hf O Hf Hf O O O Hf O O O O O O O Hf O O O O O O O Al O O O Gd Al O O Al Gd O O Al O O O Al O Al O", "tags": "01110011101001001010010001100110000011100011000111010000011110111111101121121222211212222111122112211222212212121121222121121112222112111112121111111111111111111111", "positions_angstrom": [[3.092, 1.121, 7.493], [0.795, 9.438, 10.435], [5.392, 5.741, 9.661], [6.617, 9.159, 11.039], [2.183, 6.984, 5.701], [3.866, 6.94, 7.742], [1.717, 2.175, 9.566], [10.372, 8.189, 9.877], [3.794, 1.669, 11.002], [9.058, 6.115, 8.41], [4.844, 1.086, 12.088], [5.565, 9.463, 7.334], [1.804, 0.98, 8.458], [0.11, 5.57, 10.245], [3.583, 2.873, 5.678], [0.832, 9.074, 6.34], [7.977, 1.142, 9.964], [8.568, 6.41, 6.9], [1.823, 10.063, 9.329], [7.041, 9.083, 7.896], [3.903, 4.361, 7.975], [10.265, 0.145, 10.762], [1.005, 6.893, 8.013], [4.42, 4.039, 6.461], [9.868, 6.897, 6.011], [5.638, 2.332, 12.668], [7.918, 1.452, 13.974], [9.535, 0.22, 5.332], [8.294, 2.97, 7.961], [1.583, 1.53, 12.273], [5.653, 10.435, 11.294], [8.001, 0.454, 5.864], [0.483, 0.132, 6.066], [3.167, 1.306, 5.887], [6.786, 10.088, 5.127], [8.024, 4.979, 6.277], [2.593, 5.502, 11.494], [8.014, 5.608, 10.66], [9.384, 4.784, 10.948], [7.524, 7.674, 7.142], [7.779, 2.079, 5.686], [0.487, 0.898, 7.513], [6.068, 7.885, 11.83], [9.716, 4.637, 12.536], [7.997, 10.326, 7.394], [5.934, 3.531, 6.668], [3.774, 6.914, 6.097], [8.028, 2.689, 9.526], [2.32, 2.333, 11.077], [4.076, 0.371, 13.399], [7.532, 3.424, 6.61], [4.391, 6.372, 16.539], [3.947, 5.738, 8.849], [5.308, 9.598, 5.737], [4.627, 8.132, 5.386], [0.841, 7.464, 6.489], [4.285, 0.281, 5.32], [6.674, 3.475, 9.974], [8.083, 9.538, 11.618], [6.879, 8.856, 9.467], [8.768, 0.449, 11.216], [4.343, 5.45, 5.633], [10.382, 6.736, 9.153], [6.504, 4.983, 10.57], [9.285, 3.303, 10.347], [1.337, 6.216, 12.323], [2.37, 3.904, 11.518], [2.774, 5.925, 9.934], [8.627, 1.396, 12.51], [1.712, 0.873, 5.255], [0.3, 5.496, 13.387], [5.169, 4.877, 14.426], [3.419, 3.279, 20.604], [5.236, 10.154, 15.256], [4.889, 8.27, 14.735], [8.619, 8.525, 22.558], [0.136, 10.224, 18.751], [9.916, 3.274, 22.186], [2.005, 8.527, 21.085], [4.668, 3.275, 22.188], [6.14, 10.275, 20.796], [2.039, 0.353, 13.781], [8.798, 8.531, 15.713], [8.668, 6.774, 20.6], [5.563, 10.178, 18.484], [8.619, 1.527, 22.558], [9.916, 6.774, 22.186], [9.917, 10.274, 22.187], [7.253, 1.525, 21.082], [0.446, 6.915, 18.623], [9.975, 1.505, 19.168], [5.446, 3.423, 18.507], [2.966, 9.986, 15.622], [8.668, 10.274, 20.601], [3.37, 8.528, 22.561], [5.356, 6.765, 13.24], [0.394, 10.45, 16.805], [3.37, 5.031, 22.562], [2.004, 5.028, 21.086], [5.34, 6.829, 18.599], [4.344, 5.114, 18.745], [0.56, 5.025, 22.608], [3.37, 1.528, 22.561], [8.62, 5.026, 22.559], [0.891, 6.777, 20.797], [6.924, 6.791, 17.128], [8.67, 3.275, 20.6], [5.813, 8.524, 22.606], [1.536, 5.037, 19.022], [6.141, 3.274, 20.797], [0.961, 4.661, 14.548], [4.667, 10.274, 22.187], [2.553, 1.306, 16.967], [9.01, 3.175, 17.319], [5.812, 1.524, 22.609], [1.641, 6.886, 17.026], [0.891, 3.275, 20.799], [0.891, 10.277, 20.798], [7.254, 5.025, 21.083], [6.262, 1.56, 18.967], [2.003, 1.526, 21.086], [8.139, 4.926, 17.424], [9.462, 8.406, 18.228], [7.253, 8.525, 21.083], [3.1, 7.959, 16.05], [3.81, 2.875, 17.423], [9.099, 5.528, 15.808], [3.419, 10.276, 20.602], [4.667, 6.774, 22.186], [6.14, 6.774, 20.796], [3.42, 6.778, 20.602], [6.648, 9.705, 16.815], [2.27, 7.611, 14.38], [0.562, 8.525, 22.61], [6.17, 4.975, 12.158], [3.796, 6.122, 12.308], [-0.061, 3.358, 18.783], [4.576, 0.574, 16.987], [6.868, 4.975, 19.069], [0.562, 1.524, 22.61], [1.43, 8.597, 19.095], [5.812, 5.024, 22.608], [6.824, 8.528, 18.993], [7.008, 6.56, 14.504], [1.025, 8.032, 13.243], [7.614, 3.031, 14.265], [1.971, 0.965, 18.797], [1.145, 3.077, 17.187], [2.71, 4.796, 17.164], [6.156, 3.755, 13.473], [9.619, 5.322, 18.672], [6.283, 4.194, 16.781], [8.682, 6.954, 14.891], [-0.276, 3.042, 15.428], [4.334, 8.485, 18.09], [1.522, 8.965, 11.814], [7.831, 8.423, 17.364], [1.691, 1.733, 15.082], [6.713, 0.412, 14.223], [9.134, 1.005, 14.998], [9.888, 9.947, 15.448], [10.062, 6.968, 13.726], [5.906, 5.699, 15.81], [0.456, 9.576, 14.085]]}, "run_times": ["melt and quench of 2 cells with the learned potential PET-MAD, 64 runs (164 atoms): 2,095 to 5,584 s each on 4 vCPUs (AMD EPYC, Intel Xeon).", "r²SCAN relaxation in VASP, 128 runs (164 atoms): 663 to 18,390 s each on 16 vCPUs (AMD EPYC, Intel Xeon).", "HSE06 single point in VASP, 4 runs (164 atoms): 1,049 to 1,639 s each on 16 vCPUs (AMD EPYC, Intel Xeon)."]}